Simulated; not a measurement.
{"series": "P on O's site in different crystals, at a charge of 0, as a scatterer of heat", "what_changes": "the host, in order of its own conductivity", "about": "These values are gathered from the members' own records, and the series may have further members that aren't given here. A pair of members is compared in the methods that have both. The methods disagree on it if two put it in opposite orders, each by more than any stated margin, and it's otherwise too close to tell if one is within that margin. Signs are counted likewise. A percentage is null where the mean size is within the margin. Agreement between methods doesn't show that they're right.", "quantities": [{"quantity": "the thermal resistivity that 1e20 defects per cm³ add at 300 K, in m K/kW", "methods_and_checks": ["Each value is from VASP's force constants in that method, our T-matrix for one defect, and phono3py's Boltzmann equation, with our own sum over the three lowest branches. HSE06 and PBEsol take part of their force constants from r²SCAN, so the three aren't independent. Scattering by free carriers is left out, and for dopants that give them the measured added resistivity is typically four times r²SCAN's. For other impurities r²SCAN's is typically off by a factor of 1.6, either way. Both missed our pass mark of 1.5. Defects nearly always lower the conductivity, so the tally of signs says little here."], "members": [{"member": "Al2O3", "r²SCAN": 8.53, "HSE06": 8.64, "PBEsol": 8.93}, {"member": "ZnO", "r²SCAN": 15.9, "HSE06": 17.1, "PBEsol": 15.6}, {"member": "MgO", "r²SCAN": 12.6, "HSE06": 11.9, "PBEsol": 14.3}, {"member": "BeO", "r²SCAN": 5.34}], "agreement": {"all methods": {"on_each_member's_sign": {"agree": 3, "disagree": 0}, "on_each_pair's_order": {"agree": 3, "disagree": 0}}, "HSE06 against r²SCAN": {"on_each_member's_sign": {"agree": 3, "disagree": 0}, "on_each_pair's_order": {"agree": 3, "disagree": 0}, "mean_difference": 0.203, "mean_absolute_difference_as_percent_of_the_mean_size": 5.4, "mean_absolute_difference_in_changes_between_members_as_percent_of_their_mean_size": 25.8}, "PBEsol against r²SCAN": {"on_each_member's_sign": {"agree": 3, "disagree": 0}, "on_each_pair's_order": {"agree": 3, "disagree": 0}, "mean_difference": 0.6, "mean_absolute_difference_as_percent_of_the_mean_size": 6.5, "mean_absolute_difference_in_changes_between_members_as_percent_of_their_mean_size": 27.1}}}, {"quantity": "the fall in the conductivity, as a mean over directions, at 300 K with 1e20 defects per cm³, in per cent", "methods_and_checks": ["Each value is from VASP's force constants in that method, our T-matrix for one defect, and phono3py's Boltzmann equation, with our own sum over the three lowest branches. HSE06 and PBEsol take part of their force constants from r²SCAN, so the three aren't independent. Scattering by free carriers is left out, and for dopants that give them the measured added resistivity is typically four times r²SCAN's. For other impurities r²SCAN's is typically off by a factor of 1.6, either way. Both missed our pass mark of 1.5. Defects nearly always lower the conductivity, so the tally of signs says little here."], "members": [{"member": "Al2O3", "r²SCAN": 24.9, "HSE06": 24.1, "PBEsol": 24.3}, {"member": "ZnO", "r²SCAN": 42.0, "HSE06": 46.9, "PBEsol": 40.7}, {"member": "MgO", "r²SCAN": 38.8, "HSE06": 37.8, "PBEsol": 42.0}, {"member": "BeO", "r²SCAN": 65.0}], "agreement": {"margin": 1.0, "all methods": {"on_each_member's_sign": {"agree": 3, "disagree": 0}, "on_each_pair's_order": {"agree": 2, "disagree": 1}}, "HSE06 against r²SCAN": {"on_each_member's_sign": {"agree": 3, "disagree": 0}, "on_each_pair's_order": {"agree": 3, "disagree": 0}, "mean_difference": 1.03, "mean_absolute_difference_as_percent_of_the_mean_size": 6.3, "mean_absolute_difference_in_changes_between_members_as_percent_of_their_mean_size": 34.5}, "PBEsol against r²SCAN": {"on_each_member's_sign": {"agree": 3, "disagree": 0}, "on_each_pair's_order": {"agree": 2, "disagree": 1}, "mean_difference": 0.433, "mean_absolute_difference_as_percent_of_the_mean_size": 4.8, "mean_absolute_difference_in_changes_between_members_as_percent_of_their_mean_size": 26.3}}}, {"quantity": "the guest's mean stiffness against being moved alone, as a change in per cent from that of the atom that it replaces", "methods_and_checks": ["Each value is from VASP's force constants in that method, our T-matrix for one defect, and phono3py's Boltzmann equation, with our own sum over the three lowest branches. HSE06 and PBEsol take part of their force constants from r²SCAN, so the three aren't independent. Scattering by free carriers is left out, and for dopants that give them the measured added resistivity is typically four times r²SCAN's. For other impurities r²SCAN's is typically off by a factor of 1.6, either way. Both missed our pass mark of 1.5."], "members": [{"member": "Al2O3", "r²SCAN": 34.0, "HSE06": 33.0, "PBEsol": 33.0}, {"member": "ZnO", "r²SCAN": -5.0, "HSE06": -12.0, "PBEsol": -2.0}, {"member": "MgO", "r²SCAN": 65.0, "HSE06": 60.0, "PBEsol": 64.0}, {"member": "BeO", "r²SCAN": 10.0}], "agreement": {"margin": 2.0, "all methods": {"on_each_member's_sign": {"agree": 2, "disagree": 0, "too_close_to_tell": 1}, "on_each_pair's_order": {"agree": 3, "disagree": 0}}, "HSE06 against r²SCAN": {"on_each_member's_sign": {"agree": 3, "disagree": 0}, "on_each_pair's_order": {"agree": 3, "disagree": 0}, "mean_difference": -4.33, "mean_absolute_difference_as_percent_of_the_mean_size": 12.5, "mean_absolute_difference_in_changes_between_members_as_percent_of_their_mean_size": 8.6}, "PBEsol against r²SCAN": {"on_each_member's_sign": {"agree": 2, "disagree": 0, "too_close_to_tell": 1}, "on_each_pair's_order": {"agree": 3, "disagree": 0}, "mean_difference": 0.333, "mean_absolute_difference_as_percent_of_the_mean_size": 4.8, "mean_absolute_difference_in_changes_between_members_as_percent_of_their_mean_size": 5.7}}}]}